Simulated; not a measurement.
{"formula": "ZnO", "space_group": "P6_3mc", "property": "surface energy and band edges", "of": {"face": "(1 0 -1 1)", "terminations": ["half a plane of Zn, with O at 0.51 Å beneath it as cut", "half a plane of Zn, with O at 0.62 Å and O at 0.84 Å beneath it as cut"]}, "method": {"name": "r²SCAN on a slab", "program": "dft"}, "notes": ["The cut leaves half of one plane on each side, and a face that ends in a whole plane can have very different values.", "The cut breaks 14.3 Zn–O (1.97 to 1.98 Å) bonds per nm², for the two new faces together.", "The slab's two sides differ, so its energy and stress are their means, and any pair of numbers is in the order of the terminations.", "The slab is bare and stoichiometric. A learned potential (PET-OMat) chose its cut.", "The remaining notes are on the crystal's structure and ground state.", "A crystal with this formula and space group has been made, but this one began from another, predicted structure, and needn't have the same arrangement of atoms.", "The gap of an oxide of Zn, Cd, In or tetravalent Sn in r²SCAN is often half the real one."], "caution": "Some of these results are doubtful; see the notes after them.", "values": {"mean_surface_energy_J_per_m2": null, "ionisation_energy_eV": null, "electron_affinity_eV": null}, "structure": {"cell": {"a": 3.226, "c": 10.473}, "sites": [["Zn", "2a", 0, 0, 0], ["Zn", "2b", "1/3", "2/3", 0.2502], ["O", "2a", 0, 0, 0.1887], ["O", "2b", "1/3", "2/3", 0.4385]], "relaxed_in": "r²SCAN", "starting_structure": "a calculated one from the Open Quantum Materials Database", "slab": {"atoms": 96, "thickness_A": 16.2, "surface_cell": {"a": 6.45, "b": 10.96, "gamma": 81.5}}}, "ground_state": {"method": "r²SCAN", "program": "dft", "energy_above_hull_meV_per_atom": 0, "magnetic_order": "none"}, "notes_on_the_results": {"notes": ["As cut, the slab has an electric field inside, from a polar cut or from charge that passes between its sides, and it wasn't relaxed. Another termination of this face needn't have one. Such a field tilts a slab's levels, and makes its energy depend on its thickness. So its figures are unreliable, and none is given as a value."], "on_the_method": {"known_error": "None applies, since it gives no value."}}, "run_times": {"this_property": ["The learned potential PET-OMat, first guess at the structure, which DFT may not use (8 atoms): 12 s on 4 vCPUs (Intel Xeon).", "The learned potential PET-OMat, screening and relaxations of candidate slabs, 4 runs (at most 128 atoms): from 67 s (1 face) to 8.7 min (14 faces) on 16 vCPUs, summing to 13 min.", "r²SCAN relaxation in a fixed cell, 6 runs (cell with vacuum): from 19 s (32 atoms, 10 k-points, 5 steps) to 59 s (120 atoms, 4 k-points, 4 steps) on 16 vCPUs (AMD EPYC), summing to 3.6 min.", "r²SCAN single point, 10 runs: from 11 s (8 atoms, 126 k-points) to 2.1 min (8 atoms, 2,125 k-points) on 4 vCPUs (AMD EPYC), summing to 6.7 min.", "r²SCAN single point, 10 runs: from 28 s (48 atoms, 14 k-points, cell with vacuum) to 5.3 min (96 atoms, 45 k-points, cell with vacuum) on 16 vCPUs (AMD EPYC), summing to 14 min.", "r²SCAN single point with band energies, 3 runs (cell with vacuum): from 59 s (48 atoms, 27 k-points, bands at 23 k-points) to 2.4 min (120 atoms, 6 k-points, bands at 14 k-points) on 16 vCPUs (AMD EPYC), summing to 5.1 min.", "r²SCAN single point with band energies, 2 runs (8 atoms, bands at 1 k-point): 6 s (98 k-points) and 7 s (243 k-points) on 4 vCPUs (AMD EPYC).", "HSE06 single point (8 atoms, 243 k-points): 17 s on 16 vCPUs (AMD EPYC).", "HSE06 single point, 2 runs (cell with vacuum): 5.1 min (32 atoms, 10 k-points) and 11 min (56 atoms, 6 k-points) on 16 vCPUs (AMD EPYC).", "HSE06 single point (80 atoms, 4 k-points, cell with vacuum): 46 min on 32 vCPUs (AMD EPYC).", "Together these used 39 vCPU-hours.", "These runs were for 5 cuts of its faces together."]}}